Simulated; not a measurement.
{"film": "amorphous Ga₂O₃", "defect": "an oxygen vacancy", "method": "Plane-wave PAW DFT in VASP 6.6.1, with the potentials In_d, Ga_d_GW, Zn, O and H, at 450 eV, in a periodic amorphous cell of about 72 metal atoms, made self-consistent at the one k-point (¼, ¼, ¼). Each run begins with a rough one in PBEsol, which in a charged cell gives a BRMIX warning, as it starts from neutral atoms. Every run is a single point at a structure that r²SCAN relaxed in our DFT code, in a cell that a learned potential had quenched. A defect's structure is a minimum from a search about one site. It needn't be the lowest there, nor its charge the stable one. The cell has one defect for about 100 O, and a uniform background cancels any charge. Its O are matched to the perfect film's by the least movement, which also names any vacant site, and a distance from the defect is from the nearest of that site and its H. r²SCAN and LAK are meta-GGAs, and HSE06 is a screened hybrid. A quadrupole coupling, as NMR sees it, is C_Q = eQV_zz/h, where V_zz is the largest principal value in size of the electric field gradient at the nucleus, with the atoms at rest and no spin. η is that tensor's asymmetry, from 0 to 1, and near 1 the sign of C_Q means little. Q is 2.85783 for ²H, −25.58 for ¹⁷O, 772 for ¹¹⁵In, 107 for ⁷¹Ga and 122 for ⁶⁷Zn, in mb (Pyykkö, Mol. Phys. 116, 1328, 2018), the last good to 8%. The cores are frozen, so their polarisation is left out. The atoms described are any H, any hydroxyl's O, the nearest metal to any H on metal and, where electrons are trapped, the nearby metal or pair of metals whose spheres gain most s electrons in r²SCAN. Beside an H, those must also match the metals that hold the electrons in our DFT code. If that leaves no O or no metal, the most changed one is added, which is that within 4 Å whose 1s level the defect moves most, up or down. In, Ga and Zn count as bonded to O within 2.65, 2.35 and 2.5 Å, and to H within 2.45, 2.2 and 2.25, and H to O within 1.3. Sites with no such form, which can be most of them, give no value. Two sites that lead to one form count once, and a quantity is over those that have it in all its methods.", "film's_making": "The film is modelled by 8 cubic, periodic and stoichiometric cells of 180 atoms, with no surface and no hydrogen of their own. A learned potential cooled each from a melt, at 10 K/ps from 1,900 to 700 K, at no pressure. r²SCAN relaxed the cells to zero pressure, though a cube keeps a shear stress of about 1 GPa, and aged them: it put a vacancy (neutral, and +2) or a proton at each O, or a hydride beside each metal atom, relaxed, undid that and relaxed again, and kept any form that was over 0.04 eV lower with no O–O or metal–metal bond. A wider search can still find lower ones. A sputtered or ALD film isn't made so, and its structure may differ.", "known_errors": "Against PySCF's r²SCAN with all electrons in 11 small molecules, the gradients at In, Ga and Zn were on average 10 to 12% too small with the usual potentials, and 2 to 4% with semicore ones, which free the next s and p shells. With either they were about 4% too small at O, and 3% too large at H. In four cells of amorphous InGaZnO₄, semicore potentials raised In's by 10%, Ga's by 9% and Zn's by 4%. No value here is corrected for that. In five defects' cells with the usual potentials, a cutoff of 600 eV or four k-points moved an element's in r²SCAN by under 1% on average. No larger cell was tried, and no second code has repeated a film.", "lab_check": "Against seven measured couplings of Zn, Ga and O in crystalline oxides and hydroxides, r²SCAN's median miss was 20%, which misses our bar of 15%, LAK's 20% and HSE06's 18%. r²SCAN's were 20 to 26% too small at three Ga, 43% at the one Zn, and up to 17% too large at three O. With semicore potentials, which we tried afterwards, its median miss was 18%. We found none at In or H, or in a film.", "summary_of": "Quadrupole couplings", "density_g/cm³": 5.26, "cells": 8, "the size of ¹⁷O's C_Q at the most changed O within 4 Å at charge +2, in MHz": {"values": 39, "how_many_of_those_are_of_a_form_that": {"lies over another that a wider search found at its site": 10, "leaves a lasting rearrangement of the film": 15, "relaxes to another structure in HSE06": 2}, "mean": {"r²SCAN": 5.58, "LAK": 5.28, "HSE06": 5.73}, "standard_deviation": {"r²SCAN": 1.08, "LAK": 1.03, "HSE06": 1.1}, "least": {"r²SCAN": 3.55, "LAK": 3.38, "HSE06": 3.66}, "most": {"r²SCAN": 7.66, "LAK": 7.37, "HSE06": 7.75}, "mean_by_the_atom's_neighbours,_or_for_a_hydroxyl's_H_by_its_O's": {"Ga3 (34 values)": {"r²SCAN": 5.75, "LAK": 5.43, "HSE06": 5.91}, "Ga4 (3 values)": {"r²SCAN": 3.85, "LAK": 3.74, "HSE06": 3.91}}}, "the size of ¹⁷O's C_Q at the most changed O within 4 Å at charge 0, in MHz": {"values": 33, "how_many_of_those_are_of_a_form_that": {"leaves a lasting rearrangement of the film": 6, "lies over another that a wider search found at its site": 1}, "mean": {"r²SCAN": 5.37, "LAK": 5.06, "HSE06": 5.54}, "standard_deviation": {"r²SCAN": 1.06, "LAK": 0.99, "HSE06": 1.07}, "least": {"r²SCAN": 2.5, "LAK": 2.34, "HSE06": 2.67}, "most": {"r²SCAN": 7.29, "LAK": 6.92, "HSE06": 7.45}, "mean_by_the_atom's_neighbours,_or_for_a_hydroxyl's_H_by_its_O's": {"Ga3 (28 values)": {"r²SCAN": 5.58, "LAK": 5.26, "HSE06": 5.75}, "Ga4 (3 values)": {"r²SCAN": 3.68, "LAK": 3.54, "HSE06": 3.76}}}, "the size of ⁷¹Ga's C_Q at a metal with a share of the trapped electrons at charge 0, in MHz": {"values": 60, "how_many_of_those_are_of_a_form_that": {"leaves a lasting rearrangement of the film": 12, "lies over another that a wider search found at its site": 2}, "mean": {"r²SCAN": 22.1, "LAK": 23.3, "HSE06": 23.0}, "standard_deviation": {"r²SCAN": 6.5, "LAK": 6.6, "HSE06": 6.7}, "least": {"r²SCAN": 5.7, "LAK": 5.1, "HSE06": 5.7}, "most": {"r²SCAN": 35.5, "LAK": 36.4, "HSE06": 36.4}, "mean_by_the_atom's_neighbours,_or_for_a_hydroxyl's_H_by_its_O's": {"3 O (41 values)": {"r²SCAN": 23.6, "LAK": 24.7, "HSE06": 24.6}, "4 O (17 values)": {"r²SCAN": 20.1, "LAK": 21.4, "HSE06": 21.0}}}, "the size of ⁷¹Ga's C_Q at the most changed metal within 4 Å at charge +2, in MHz": {"values": 39, "how_many_of_those_are_of_a_form_that": {"lies over another that a wider search found at its site": 10, "leaves a lasting rearrangement of the film": 15, "relaxes to another structure in HSE06": 2}, "mean": {"r²SCAN": 24.0, "LAK": 24.1, "HSE06": 24.8}, "standard_deviation": {"r²SCAN": 10.5, "LAK": 10.5, "HSE06": 10.8}, "least": {"r²SCAN": 9.5, "LAK": 9.6, "HSE06": 9.9}, "most": {"r²SCAN": 53.5, "LAK": 53.4, "HSE06": 55.4}, "mean_by_the_atom's_neighbours,_or_for_a_hydroxyl's_H_by_its_O's": {"4 O (24 values)": {"r²SCAN": 26.5, "LAK": 26.6, "HSE06": 27.4}, "5 O (14 values)": {"r²SCAN": 19.5, "LAK": 19.7, "HSE06": 20.1}}}}